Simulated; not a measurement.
{"formula": "CaTa2O6", "space_group": "Pnma", "property": "core-level shift in X-ray photoemission", "of": {"line": "O 1s", "reference": "IrO₂, in space group 136"}, "method": {"name": "r²SCAN without spin–orbit coupling, with a core electron taken out of one atom in a supercell of 72 atoms, and the valence electrons relaxed (ΔSCF). Our own script subtracts the reference crystal's result", "program": "VASP 6.6.1, with our DFT code and pydefect 0.10.1 for a charged supercell's images", "known_error": "In our tests on 16 lines of oxides with a gap, 11 shifts were 0.4 to 1.5 eV above the measured ones, by 1.1 on average, and the others, which were Ti's and those of the narrow-gap Bi₂O₂Se, were up to 0.8 below them."}, "notes": ["The hole leaves the supercell charged. The screening part includes a correction of +0.46 eV for its periodic images, with the electrons' permittivity of 4.1 to 4.9 that our DFT code gives in r²SCAN.", "Counted from the valence band's top, as the known error's measurements of such crystals are too, a shift tells as much of that top as of the atom's charge. Counted from the Fermi level, as most spectra are, the line would lie higher by up to that top's real distance from the conduction band. The top is r²SCAN's, whose error differs between kinds of state, so a small shift between two crystals with unlike tops may be the functional's.", "The sites of O are numbered as the structure lists them, and a value without a site is the mean over its atoms.", "A positive shift is a higher binding energy than the reference's. The initial-state part is from the level's depth in the ground state, and the screening part is positive where the hole is screened less well than in the reference. Satellites, vibrations and surfaces are left out.", "The level's depth is from the crystal's own cell, and the screening part from two runs of the supercell with the same settings, with the hole and without. There the hole's atom is a species of its own, and the others may have softer PAW files.", "The reference was calculated at its measured structure.", "The remaining notes are on the crystal's structure and ground state.", "In a wide-gap oxide of Ti, V, Nb, Ta, Mo or W, the gap in r²SCAN is typically 0 to 15% below the measured edge of absorption, by our tests."], "structure": {"cell": {"a": 11.093, "b": 7.505, "c": 5.363}, "sites": [["Ca", "4c", 0.0419, 0.25, 0.0416], ["Ta", "8d", 0.1411, 0.5056, 0.538], ["O", "4c", 0.1449, 0.25, 0.4479], ["O", "4c", 0.378, 0.25, 0.1631], ["O", "8d", 0.0241, 0.5406, 0.2712], ["O", "8d", 0.2122, 0.061, 0.8704]], "relaxed_in": "r²SCAN", "starting_structure": "a measured one from the Crystallography Open Database"}, "values": {"binding_energy_from_the_valence_band_top_eV": 527.7, "binding_energy_shift_eV": -2.3, "initial_state_part_eV": -3.82, "screening_part_eV": 1.51, "binding_energy_from_the_valence_band_top_by_site_eV": {"O1": 527.55, "O2": 527.57, "O3": 527.63, "O4": 527.9}, "binding_energy_shift_by_site_eV": {"O1": -2.45, "O2": -2.43, "O3": -2.37, "O4": -2.1}, "initial_state_part_by_site_eV": {"O1": -3.92, "O2": -3.96, "O3": -3.89, "O4": -3.62}, "screening_part_by_site_eV": {"O1": 1.47, "O2": 1.53, "O3": 1.51, "O4": 1.52}, "counted_from": "the valence band's top", "reference_counted_from": "the Fermi level"}, "ground_state": {"method": "r²SCAN", "program": "our DFT code", "energy_above_hull_meV_per_atom": 0, "magnetic_order": "none"}, "run_times": {"this_property": ["Our DFT code, r²SCAN DFPT permittivity and Born charges with their ground state (36 atoms, 24 k-points, 128-point k-mesh for the field's response in a reduced basis): 7.5 min on 16 vCPUs (Intel Xeon).", "pydefect, image-charge correction: 1 s on 4 vCPUs (Intel Xeon).", "Its runs, timed or not, include those on its reference."]}}